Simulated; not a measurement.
{"formula": "SrCaSn2S4", "space_group": "P2/m", "property": "Mössbauer parameters", "of": {"nucleus": "119Sn"}, "method": {"name": "r²SCAN+rVV10", "program": "dft", "known_error": "In our tests its isomer shifts missed 27 measured ones by 0.12 mm/s on average, and its splittings were typically a quarter off, and too large for tin(II)."}, "notes": ["The parameters are for atoms at rest. Velocities are for the γ ray of 23.87 keV. The splitting has the sign of eQVzz, for the excited level's tabulated quadrupole moment Q of −132 mb (Stone, IAEA, INDC(NDS)-0833, 2021). A site's number counts its element's sites in the structure's order.", "The isomer shift is against CaSnO₃ or SnO₂, from the density at the nucleus by a straight line that is fitted to the measured shifts of 27 sites. How well it ranks similar crystals hasn't been tested.", "Spin–orbit coupling is left out, which can move the gradients at and beside Sn. In our tests it moved some heavy elements' by next to nothing, and Bi's in Bi₂Se₃ by over half.", "Where the asymmetry is near 1, the signs and Vzz's axis say little.", "The remaining notes are on the crystal's structure and ground state.", "The gap in r²SCAN+rVV10 is typically 20 to 30% too narrow, by our tests."], "structure": {"cell": {"a": 7.148, "b": 4.126, "c": 7.2, "beta": 109.29}, "sites": [["Sr", "1a", 0, 0, 0], ["Ca", "1e", 0.5, 0.5, 0], ["Sn", "1f", 0, 0.5, 0.5], ["Sn", "1g", 0.5, 0, 0.5], ["S", "2m", 0.259, 0, 0.7557], ["S", "2n", 0.257, 0.5, 0.2484]], "relaxed_in": "r²SCAN+rVV10", "starting_structure": "a calculated one from the Alexandria database"}, "values": {"sites": {"Sn1": {"isomer_shift_mm_per_s": 4.1, "quadrupole_splitting_mm_per_s": -0.02, "Vzz_1e21_V_per_m2": 0.22, "asymmetry": 0.39, "Vzz_axis": "at 55° to its shortest bond (to S)"}, "Sn2": {"isomer_shift_mm_per_s": 4.14, "quadrupole_splitting_mm_per_s": 0.02, "Vzz_1e21_V_per_m2": -0.166, "asymmetry": 0.84, "Vzz_axis": "along b"}}, "mean_isomer_shift_mm_per_s": 4.12}, "ground_state": {"method": "r²SCAN+rVV10", "program": "dft", "energy_above_hull_meV_per_atom": 105, "magnetic_order": "none"}, "notes_on_the_results": {"notes": ["By Löwdin's projections, Sn1's valence shell holds 1.92 s and 1.51 p electrons, of which the p orbital along the axis of Vzz holds 0.50 electrons, and the two across it 0.50 each on average; Sn2's valence shell holds 1.92 s and 1.55 p electrons, of which the p orbital along the axis of Vzz holds 0.52 electrons, and the two across it 0.52 each on average. These counts move charge from anions to cations, so they compare only between sites with like neighbours, and to about 0.03 electron. In our tests an imbalance of under 0.2 electron followed the gradient poorly. In a few test crystals an s electron was worth about +3.6 mm/s of shift, and a p electron −0.4."]}, "run_times": {"this_property": ["r²SCAN+rVV10 single point with electric field gradients (8 atoms, 210 k-points): 17 s on 4 vCPUs (AMD EPYC).", "r²SCAN+rVV10 single point (8 atoms, 210 k-points): 24 s on 4 vCPUs (AMD EPYC).", "Together these used 2.7 vCPU-minutes."]}}